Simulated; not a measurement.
{"formula": "HfPd6Sb", "space_group": "P4/mmm", "property": "plasma frequency and Fermi velocity", "method": {"name": "r²SCAN", "program": "The DFT code and BoltzTraP2 26.3.1", "known_error": "In our tests on 28 metals, its plasma frequencies missed the measured ones by 13% in the median and were mostly too high, most of all in the magnets Fe and FeSn, at 1.7 and 2.6 times the measured."}, "notes": ["BoltzTraP2 interpolated the bands from 165 irreducible k-points. The sums over the Fermi surface are at 300 K, without spin–orbit coupling. The plasma frequency is Drude's, unscreened. All electrons are taken to have one mean free path λ, which isn't calculated. Correlations that make electrons heavier are left out."], "values": {"plasma_frequency_eV": 3.43, "rms_fermi_velocity_1e5_m_per_s": 3.88, "resistivity_times_mean_free_path_1e-16_ohm_m2": 18.1, "lowest_plasma_frequency_eV": 2.63, "highest_plasma_frequency_eV": 3.77, "resistivity_times_mean_free_path_along_best_axis_1e-16_ohm_m2": 15.4, "resistivity_times_mean_free_path_along_worst_axis_1e-16_ohm_m2": 28.1}, "structure": {"cell": {"a": 5.676, "c": 3.979}, "sites": [["Hf", "1a", 0, 0, 0], ["Pd", "2f", 0, 0.5, 0], ["Pd", "4k", 0.2445, 0.2445, 0.5], ["Sb", "1c", 0.5, 0.5, 0]], "relaxed_in": "r²SCAN", "starting_structure": "a calculated one from the Alexandria database"}, "ground_state": {"method": "r²SCAN", "program": "dft", "energy_above_hull_meV_per_atom": 45, "magnetic_order": "none"}, "notes_on_the_results": {"notes": ["The plasma frequency is 3.77 eV in the ab plane and 2.63 along c, with a root mean square of 3.43. On their own k-mesh, these sums have 0.48 states per eV and atom at the Fermi level.", "The resistivity times λ is 15.4 × 10⁻¹⁶ Ω m² in the ab plane and 28.1 along c, with a harmonic mean of 18.1."]}, "run_times": {"this_property": ["r²SCAN single point with band energies, 2 runs (8 atoms, 350 k-points): 17 s (bands at 69 k-points) and 23 s (bands at 165 k-points) on 4 vCPUs (AMD EPYC).", "r²SCAN single point with band energies (8 atoms, 350 k-points, bands at 320 k-points): 16 s on 16 vCPUs (AMD EPYC).", "BoltzTraP2, band interpolation and Boltzmann transport, 2 runs (8 atoms, 4 bands): 4 s (69 irreducible k-points) and 5 s (165 irreducible k-points) on 4 vCPUs (AMD EPYC).", "Together these used 7.5 vCPU-minutes."]}}